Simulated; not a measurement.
{"fragment": "CH3NCH", "formula": "C2H4N", "face": "Ni₂Al₃(10-11)", "about": "Part of a network of reactions for the thermal atomic layer deposition of Ni2Al3 on itself. The slab was cut from the crystal at rev-vdW-DF2's lattice (a = 4.023, c = 4.895 Å), and is 8.5 Å thick, with its lowest 56% of atoms held and Al outermost. In rev-vdW-DF2 it had the lowest surface energy of 27 endings of 9 low-index faces that aren't polar, each in its smallest cell, at chemical potentials midway between those of the film's equilibria with its two neighbouring solids. In rev-vdW-DF2's tests of this slab with Cl, CO and an adatom, a finer k-mesh than the energies' moved an energy of adsorption by up to 0.01 eV (0.9%), a wider cell (where the site was the same) by 0.01 eV (0.9%), and more held layers by 0.04 eV (2.9%), where the percentages are of those energies' mean size.", "method": "Plane-wave PAW DFT. rev-vdW-DF2 made the structures and vibrations, from starts that learned potentials proposed, and r²SCAN+rVV10, optB88-vdW and RPBE are single points on those structures. optB88-vdW is close kin to rev-vdW-DF2, so their agreement shows little, and RPBE has no dispersion, so it binds large fragments too weakly. A star marks what is adsorbed. Each fragment is alone in its cell on a clean face, where a film that grows is crowded and rough. Energies are electronic, with no zero-point energy unless they say so. The slab is Al60Ni30, with its lowest 50 atoms held, in a cell of 1.21 nm² by 25 Å, with a dipole correction. Its k-mesh is 2×2 shifted for structures and 3×3 for energies, which are extrapolated from a Gaussian smearing of 0.2 eV. Each energy had a search for lower electronic states. rev-vdW-DF2's also tested for a magnet, and the other methods have spin only where it found one. Free molecules and solids were relaxed in rev-vdW-DF2 too, in cells and meshes of their own, and each method has one cutoff for them and the slab. Atoms count as bonded within 1.22 times the sum of their covalent radii plus 0.1 Å, and hollows of different stacking aren't told apart. Wavenumbers are with the slab held still, so by the reduced mass the stretch of a bond to one of its atoms is too low, by up to about half where that atom is much the lighter.", "search": "The learned potential PET-MAD relaxed 112 starts, which were made by docking it at random sites. It then tried 64 changes to the lowest. Another learned potential relaxed 144 more starts. DFT relaxed 2 of the proposed structures.", "known_errors": ["Against 9 binding energies of H, O and small molecules on Ru, Rh and Ir, derived from measurements, the mean absolute error was 0.33 eV (29% of the mean size) in rev-vdW-DF2, 0.49 (43%) in r²SCAN+rVV10, 0.33 (29%) in optB88-vdW and 0.29 (25%) in RPBE. In rev-vdW-DF2, all of them were too strong. RPBE's error is mostly that of NH₃ and two alkanes, which it binds too weakly or not at all. In rev-vdW-DF2, 7 differences between them of over 0.2 eV (0.61 on average) were 25% off, and 100% had the right sign. So rev-vdW-DF2 missed our pass mark (0.2 eV and 25%, with differences under 50% off and 85% right in sign). Trends between faces are barely tested. No measured case had a halogen, a precursor or a large ligand, or was on Mo or a compound.", "A random 75 early fragments were searched again, about three times as hard and from another seed. In rev-vdW-DF2 that found a state over 0.1 eV lower (3% of a mean formation energy) in 6 of them, by at most 0.8 eV. The larger ones among them had had about 50 to 65 starts on PET-MAD, where later ones have 112."], "formation_energy_eV": {"reaction": "2 CH4(g) + NH3(g) → CH3NCH* + 3.5 H2(g)", "rev-vdW-DF2": 0.9, "r²SCAN+rVV10": 1.09, "optB88-vdW": 0.75, "RPBE": 1.99, "range": "1.24 eV, 105% of their mean size (0.34 eV without RPBE)", "signs": "agree"}, "in_rev-vdW-DF2": {"bonded": "C to 2 Al; N to 2 Al", "bonds_to_the_slab_Å": {"C1–Al(s)": [2.0, 2.04], "N3–Al(s)": [1.95, 2.0]}, "own_bonds_Å": {"C1–H2": 1.1, "C1–N3": 1.5, "N3–C4": 1.47, "C4–H5": 1.1, "C4–H6": 1.1, "C4–H7": 1.1}, "bader_charge_e": -2.24, "bader_charges_e": {"C1": -1.04, "H2": 0.01, "N3": -1.53, "C4": 0.31, "H5": -0.0, "H6": 0.01, "H7": 0.0}, "work_function_eV": {"clean": 3.87, "with_it": 3.62}, "largest_move_of_a_slab_atom_Å": 0.29, "wavenumbers_cm-1": "126 183 255 274 357 390 533 577 617 848 1043 1099 1107 1215 1391 1423 1450 2895 2944 2952 2981", "poses_and_their_eV_above_it_on_the_structures_mesh": [["C to 2 Al; N to 2 Al", 0.0], ["C to 2 Al; N to 2 Al", 0.44]], "structure_Å": "C1 0.00 0.00 1.27; H2 -0.19 0.40 2.28; N3 0.39 -1.45 1.31; C4 0.55 -1.98 2.68; H5 0.82 -3.05 2.64; H6 1.35 -1.43 3.21; H7 -0.39 -1.87 3.25; Al(s) -1.56 0.45 0.04; Al(s) 1.15 1.12 0.08; Al(s) 1.91 -1.72 0.04; Al(s) -0.79 -2.32 0.03"}, "run_times": ["a search for a fragment's poses with the learned potential PET-MAD (97 atoms): 694 s on 16 vCPUs (AMD EPYC).", "relaxations with a learned potential, and not DFT (97 atoms): 25 s on one shared H100.", "rev-vdW-DF2 relaxation of a slab, 3 runs (90 to 97 atoms): 31 to 102 s each on 16 vCPUs (AMD EPYC).", "rev-vdW-DF2 single point on a slab, with a search for lower electronic states, 3 runs (90 to 97 atoms): 43 to 650 s each on 16 vCPUs (Intel Xeon).", "r²SCAN+rVV10 single point on a slab, with a search for lower electronic states, 2 runs (90 to 97 atoms): 135 to 465 s each on 16 vCPUs (AMD EPYC, Intel Xeon).", "optB88-vdW single point on a slab, with a search for lower electronic states, 2 runs (90 to 97 atoms): 32 to 50 s each on 16 vCPUs (AMD EPYC).", "RPBE single point on a slab, with a search for lower electronic states, 2 runs (90 to 97 atoms): 42 to 43 s each on 16 vCPUs (AMD EPYC).", "rev-vdW-DF2 force constants of an adsorbate by finite differences in the DFT code, 2 runs (97 atoms): 238 to 527 s each on 16 vCPUs (AMD EPYC, Intel Xeon)."]}